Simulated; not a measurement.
{"formula": "B2AsP", "space_group": "I-42d", "property": "surface energy and band edges", "of": {"face": "(1 0 1)", "terminations": ["As, with B at 0.60 Å beneath it as cut", "B, with As at 0.52 Å beneath it as cut"]}, "method": {"name": "r²SCAN on a slab, with HSE06 for the band edges that are marked so", "program": "our DFT code", "known_error": "We haven't tested such a face's values against measurement."}, "notes": ["The surface stress is rough: in our test on one face of a metal, it went from 0.8 to 1.9 N/m with the mesh and the thickness.", "The cut breaks 12.4 B–As (2.07 Å) and 4.1 B–P (1.97 Å) bonds per nm², for the two new faces together.", "The slab's two sides differ, so its energy and stress are their means, and any pair of numbers is in the order of the terminations.", "The slab is bare and stoichiometric. A learned potential (PET-OMat) chose its cut and starting positions, from which r²SCAN relaxed it, with its middle held. A reconstruction may have been missed.", "The remaining notes are on the crystal's structure and ground state.", "The gap in r²SCAN is typically 20 to 30% too narrow, by our tests."], "caution": "Some of these results are doubtful; see the notes after them.", "structure": {"cell": {"a": 4.659, "c": 9.305}, "sites": [["B", "8d", 0.2684, 0.25, 0.125], ["As", "4a", 0, 0, 0], ["P", "4b", 0, 0, 0.5]], "relaxed_in": "r²SCAN", "starting_structure": "a calculated one from the Alexandria database", "slab": {"atoms": 40, "thickness_A": 20.8, "surface_cell": {"a": 4.66, "b": 5.7, "gamma": 114.1}}}, "values": {"mean_surface_energy_J_per_m2": 2.27, "ionisation_energy_eV": null, "electron_affinity_eV": null, "mean_tensile_surface_stress_averaged_over_directions_N_per_m": 3.4, "outer_atoms_move_out_from_slab_middle_A": [{"As": 0.03}, {"B": -0.64}]}, "ground_state": {"method": "r²SCAN", "program": "our DFT code", "energy_above_hull_meV_per_atom": 17, "magnetic_order": "none"}, "repeats": [{"of": "a slab", "report": ["Where the record gives no value, any figure that this repeat has for it isn't a value either.", "VASP repeated this slab, with its atoms where our DFT code left them. Its figures, with our DFT code's in brackets, are: surface energy 2.26 J/m² (2.27 J/m²); surface stress 3.4 N/m (3.4 N/m); work function 4.48 and 5.35 eV (4.49 and 5.39 eV); ionisation energy 4.67 and 5.55 eV (4.70 and 5.60 eV); electron affinity 3.32 and 4.19 eV (3.34 and 4.23 eV).", "The two codes' agreement wouldn't mend a figure that has failed a check.", "Its runs were for 2 slabs together."]}], "notes_on_the_results": {"notes": ["Once relaxed, the slab seems to have an electric field inside, which tilts its levels from one face to the other. So its levels are unreliable, and aren't given as values.", "Relaxing forms new B–B bonds of 1.83 Å.", "It moves B atoms by up to 1.1 Å, so the values are of a face that has rearranged, and may no longer end as it was cut.", "The slab has no gap, because its faces have states of their own or charge passes between them. Moments or a larger reconstruction could open a gap and lower the energy.", "Another cut of this face gives 2.11 J/m², as the mean of its two sides.", "Another cut of this face gives 2.16 J/m²."]}, "run_times": {"this_property": ["The learned potential PET-OMat, first guess at the structure, which DFT may not use (8 atoms): 8 s on 4 vCPUs (AMD EPYC).", "The learned potential PET-OMat, screening and relaxations of candidate slabs, 4 runs (at most 128 atoms): from 21 s (1 face) to 3.7 min (13 faces) on 16 vCPUs (Intel Xeon), summing to 5.4 min.", "Our DFT code, r²SCAN relaxation in a fixed cell, 2 runs (cell with vacuum): 28 s (32 atoms, 9 k-points, 5 steps) and 2.8 min (48 atoms, 8 k-points, 8 steps) on 4 vCPUs (Intel Xeon).", "Our DFT code, r²SCAN relaxation in a fixed cell, 9 runs (cell with vacuum): from 17 s (24 atoms, 12 k-points, 8 steps) to 98 s (40 atoms, 56 k-points, 7 steps) on 16 vCPUs, summing to 7.8 min.", "Our DFT code, r²SCAN single point, 13 runs: from 9 s (8 atoms, 150 k-points) to 3.2 min (16 atoms, 1,120 k-points) on 4 vCPUs, summing to 10 min.", "Our DFT code, r²SCAN single point, 19 runs: from 11 s (24 atoms, 20 k-points, cell with vacuum) to 3.3 min (80 atoms, 70 k-points, cell with vacuum) on 16 vCPUs (AMD EPYC), summing to 17 min.", "Our DFT code, r²SCAN single point with band energies, 4 runs (cell with vacuum): from 79 s (48 atoms, 25 k-points, bands at 38 k-points) to 2.7 min (80 atoms, 20 k-points, bands at 29 k-points) on 16 vCPUs (AMD EPYC), summing to 7.5 min.", "Our DFT code, r²SCAN single point with band energies, 2 runs (8 atoms, bands at 1 k-point): 6 s (147 k-points) and 6 s (75 k-points) on 4 vCPUs (AMD EPYC).", "Our DFT code, HSE06 single point with band energies (8 atoms, 147 k-points, bands at 4 k-points): 21 s on 16 vCPUs (AMD EPYC).", "Our DFT code, HSE06 single point, 5 runs (cell with vacuum): from 3.8 min (32 atoms, 9 k-points) to 30 min (48 atoms, 8 k-points) on 16 vCPUs (AMD EPYC), summing to 54 min.", "Together these used 25 vCPU-hours.", "These runs were for 6 cuts of its faces together."]}}